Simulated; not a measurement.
{"formula": "Ti12Ga3Sb", "space_group": "Pmmm", "property": "relaxed structure and formation energy", "method": {"name": "r²SCAN", "program": "dft", "known_error": "On alloys and other crystals with few anions or none in our tests, it missed measured formation enthalpies by 0.05 eV per atom and volumes by 1.5% on average. Its competing phases and elements may have used any of our builds. Put on one zero, their energies agreed within 0.13 meV per atom in nine of ten, but about one magnetic run in fifty ended in another state."}, "notes": ["A learned potential took the relaxation's first steps, and DFT finished it. No distortion of lower symmetry was looked for, except any that an order of spins or orbitals brings, so the crystal may be unstable against one.", "The values with spin–orbit coupling rest on a further run, with no atom moved and the spins started along c. All the others leave it out.", "The hull is built from a list of measured and predicted phases of these elements, in the same method. Most of those were relaxed by a learned potential and then loosely by DFT, which in a few left the potential's cell as it was.", "In our tests the cohesive energies of 22 transition metals missed by 0.4 eV per atom on average, and a compound carries its elements' errors in proportion.", "The states at the Fermi level are averaged over about 0.1 eV.", "A label such as Ti1 counts that element's sites, in the structure's order.", "The formation energy is relative to ω-Ti (lower in r²SCAN than its usual form), α-Ga and rhombohedral Sb.", "Our list of phases has no other structure of this formula, so none was compared.", "r²SCAN can give a metal moments that are too large, or that the real one lacks, and can choose the wrong order."], "structure": {"cell": {"a": 5.103, "b": 5.121, "c": 10.216}, "sites": [["Ti", "2i", 0.251, 0, 0], ["Ti", "2j", 0.2424, 0, 0.5], ["Ti", "2r", 0, 0.5, 0.121], ["Ti", "2r", 0, 0.5, 0.3693], ["Ti", "4v", 0.5, 0.2498, 0.2436], ["Ga", "1f", 0.5, 0.5, 0], ["Ga", "2q", 0, 0, 0.2505], ["Sb", "1h", 0.5, 0.5, 0.5]], "relaxed_in": "r²SCAN", "before_relaxation": {"source": "a calculated one from the Alexandria database", "space_group": "Pmmm", "cell": {"a": 5.105, "b": 5.111, "c": 10.23}, "sites": [["Ti", "2i", 0.2507, 0, 0], ["Ti", "2j", 0.2424, 0, 0.5], ["Ti", "2r", 0, 0.5, 0.1213], ["Ti", "2r", 0, 0.5, 0.3681], ["Ti", "4v", 0.5, 0.2477, 0.2446], ["Ga", "1f", 0.5, 0.5, 0], ["Ga", "2q", 0, 0, 0.2506], ["Sb", "1h", 0.5, 0.5, 0.5]]}}, "values": {"formation_energy_eV_per_atom": -0.356, "energy_above_hull_meV_per_atom": 14, "cohesive_energy_eV_per_atom": 4.56, "band_gap_eV": 0.0, "states_at_fermi_level_per_eV_per_atom": 0.97, "unenhanced_sommerfeld_coefficient_mJ_per_K2_per_mol_of_atoms": 2.29, "density_g_per_cm3": 5.63, "volume_Å3_per_atom": 16.69, "magnetic_order": "antiferromagnetic", "kind_of_order_is_decided_in_this_method": true, "net_moment_μB_per_formula_unit": 0.0, "formation_energy_with_spin_orbit_eV_per_atom": -0.356, "band_gap_with_spin_orbit_eV": 0.0, "states_at_fermi_level_with_spin_orbit_per_eV_per_atom": 0.97, "dimensions_of_bonding": 3, "is_polar": false, "nearest_neighbours_Å": {"Ti–Ti": 2.47, "Ti–Ga": 2.8, "Ti–Sb": 2.88}, "neighbours": {"Ti1 and Ti3": "10 Ti (2 at 2.47 to 2.56 and 8 at 3.07 to 3.12 Å) and 4 Ga at 2.84 to 2.88 Å", "Ti2 and Ti4": "10 Ti (2 at 2.47 to 2.67 and 8 at 3.13 to 3.20 Å), 2 Ga at 2.83 Å and 2 Sb at 2.88 Å", "Ti5": "10 Ti (2 at 2.56 and 8 at 3.07 to 3.20 Å), 3 Ga (1 at 2.80 and 2 at 2.86 Å) and 1 Sb at 2.92 Å", "Ga1 and Ga2": "12 Ti at 2.80 to 2.88 Å [icosahedron]", "Sb": "12 Ti (8 at 2.88 and 4 at 2.92 Å) [icosahedron]"}, "lowest_mixture_of_other_formulas": [{"formula": "Ti3Ga", "space_group": "P6_3/mmc", "share_of_atoms": 0.625, "formation_energy_eV_per_atom": -0.346, "structure_is_from": "the Materials Project"}, {"formula": "Ti5GaSb2", "space_group": "I4/mcm", "share_of_atoms": 0.25, "formation_energy_eV_per_atom": -0.617, "structure_is_from": "OQMD"}, {"formula": "Ti", "share_of_atoms": 0.125}], "energy_above_that_mixture_meV_per_atom": 14}, "run_times": {"relaxation_and_ground_state": ["The learned potential PET-MAD, first guess at the structure, which DFT may not use (16 atoms): 14 s on 4 vCPUs (Intel Xeon).", "r²SCAN single point, 2 runs (16 atoms): 22 s (180 k-points, light settings) and 23 s (48 k-points, spin-polarised) on 4 vCPUs.", "r²SCAN single point, 55 runs (spin-polarised): from 13 s (16 atoms, 180 k-points, light settings) to 2.2 min (32 atoms, 90 k-points, light settings) on 16 vCPUs, summing to 34 min.", "r²SCAN relaxation, 5 runs (spin-polarised): from 32 s (16 atoms, 144 k-points, 5 steps) to 70 s (32 atoms, 72 k-points, 6 steps) on 16 vCPUs (AMD EPYC), summing to 4.2 min.", "r²SCAN single point, 3 runs (16 atoms, 180 k-points, spin-polarised, light settings): 5.3 to 8.7 min each on 16 vCPUs (AMD EPYC), summing to 22 min.", "r²SCAN single point with band energies (32 atoms, 160 k-points, bands at 91 k-points, spin-polarised): 1.9 min on 16 vCPUs (AMD EPYC).", "r²SCAN single point with density of states (32 atoms, 32 k-points, 256-point k-mesh for the density of states, spin-polarised): 49 s on 16 vCPUs (AMD EPYC).", "r²SCAN+SOC single point with density of states (32 atoms, 32 k-points, 256-point k-mesh for the density of states): 3.0 min on 16 vCPUs (AMD EPYC).", "Together these used 18 vCPU-hours."]}}